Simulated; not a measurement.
{"material": "amorphous SiO₂/largely crystalline HfO₂ with an oxide layer of Pm, at 3.6×10¹⁴ cations/cm²", "family": "thinner and thicker dipole layers between amorphous silica and largely crystalline hafnia", "design": {"dopant": "Pm", "codopant": null, "share": 50, "cations": 4}, "added_cations_1e14_per_cm2": {"Pm": 3.63}, "method": "Learned potentials made this structure. NEP89 quenched the two films, and PET-MAD relaxed them, and then, with every mass set to 25 u, melted the middle of the stack at 5000 K, held it at 3200 K for 4.5 ps, cooled it to 1400 K in 9 ps and then to 100 K, and relaxed it. r²SCAN in our DFT code at 500 eV (PAW, Γ point, dipole correction) then relaxed it for up to 12 steps, towards 0.12 eV/Å. Atoms tagged 0 stayed where the potentials put them, and those tagged 2 moved as one body. The undoped stacks' and crystalline oxides' values were calculated beforehand in our DFT code, with the same PAW files. A threshold shift is the vacuum step of a blank, which is the same stack with a layer of HfO₂, less this stack's. The learned potential is poor for open 4f shells, so it melted La in place of Pm, and only the DFT relaxation tells the two apart. There Pm is trivalent, with its 4f electrons held in the core, so their levels are left out of the gap. The blank's layer has as many cations as this one. What HSE06 adds to the blank is taken from a blank with eight. No cell was tested for whether bonds still join the silica to the hafnia.", "check_against_measurements": "At this dose the method failed its check. With La, Al and Y, mean shifts from the blank were 0.165 V off, where predicting no shift gives 0.166, though the three came out in the measured order. From the stack with no layer, which wasn't the check's zero, they were 0.05 V off. The measured values were interpolated or scaled from other doses, and the other elements and quantities are unchecked at this one. No measured shift was compared for Pm.", "limits": "There is no silicon channel, gate metal or fixed charge, and the layer was put at the interface by hand. The potentials have no explicit long-range electrostatics. PET-MAD's energies favour large dipoles more than r²SCAN's do, so it probably exaggerates differences between layers. The slab's free faces can set its gap. The melt's height is fixed by an assumed volume for each oxide, which the added thickness mostly repeats.", "note": "This is one small glass. Its step scatters from glass to glass by 0.6 to 1.2 V, depending on the layer, so only the mean of many is a prediction. A state's shares are as our DFT code divides it among the atoms, and another division would give other shares.", "caution": "Some of these results are doubtful; see the notes after them.", "zero_of_the_shifts": "The blank only adds HfO₂ to HfO₂, which should shift nothing, yet its vacuum step lies 0.21 ± 0.05 V from that of the stack with no layer, for an unknown cause. So the zero of these shifts is unsure by about that much, and those from the blank were mostly more negative than the measured ones.", "threshold_shift_of_all_cells_V": {"mean": -0.421, "standard_error": 0.082, "cells": 128, "mean_from_the_stack_with_no_layer": -0.207}, "r2SCAN": {"vacuum_step_hafnia_less_silica_eV": -0.664, "slab_gap_eV": 3.999, "highest_filled_state_shares": {"O": 0.96, "Si": 0.0, "Hf": 0.04, "Pm": 0.0}, "lowest_empty_state_shares": {"O": 0.52, "Si": 0.04, "Hf": 0.16, "Pm": 0.29}, "threshold_shift_V": -0.868, "largest_force_left_eV_per_angstrom": 0.081, "dopants": {"Pm": {"effective_coordination_number": 4.6, "oxygen_bond_angstrom": 2.338, "share_of_its_oxygens_on_Si": 0.53, "share_of_its_oxygens_on_Hf": 0.65}}, "Si_O_Si_bridges": 42, "oxygens_on_one_Si": 12, "O_O_bonds": 0}, "structure_from_the_learned_potentials": {"cell_angstrom": [10.5, 10.5, 28.0], "elements": "O O O O O O Si O Si Si Si O O O O O Si Si Si O O O O O O Si Si Si O O O Si O O O O Si O O O O Si O O O O Si Si O O Si Si O O Si O O O O O Si Si Si Si O O O Si O O O Si O O Hf O O Hf Hf Hf O O O Hf O O O O Hf O O O Hf O O Hf O O O O Hf O Hf O O Hf O O O O O O Hf Hf Hf O Hf Hf O O O Hf Hf O Hf O O O Hf O Hf O O O O O O O O Hf Hf O O Hf O O Pm Pm O Pm O Pm O O", "tags": "0100011001001011101011011001110111101000011011110111000011000001101010102222111211211221221221212221112212222111221111111222111212112121212222111111111111", "positions_angstrom": [[2.609, 7.785, 8.215], [8.744, 4.629, 13.826], [5.663, 5.964, 8.432], [4.306, 8.141, 6.267], [8.296, 1.01, 6.103], [0.123, 9.98, 19.169], [8.796, 9.285, 15.265], [8.242, 5.737, 7.427], [5.286, 4.387, 8.366], [10.126, 2.48, 11.454], [10.488, 8.053, 6.381], [6.395, 3.799, 7.356], [2.408, 2.703, 9.454], [2.153, 3.563, 5.647], [5.023, 3.72, 9.822], [1.175, 9.783, 9.373], [2.145, 3.749, 12.7], [8.825, 5.439, 5.94], [1.298, 8.202, 9.047], [3.838, 4.085, 7.704], [4.576, 1.218, 10.054], [1.704, 5.328, 12.23], [0.274, 1.742, 5.937], [8.634, 2.78, 12.016], [3.891, 9.194, 15.908], [6.728, 1.001, 6.434], [0.624, 3.317, 6.181], [3.524, 10.006, 14.499], [7.879, 6.792, 9.63], [9.108, 9.413, 10.01], [6.477, 1.127, 8.062], [5.645, 0.281, 9.213], [0.783, 2.811, 12.578], [6.562, 9.982, 10.292], [3.353, 3.093, 11.766], [6.797, 8.0, 7.451], [1.156, 3.715, 9.219], [1.538, 8.068, 5.863], [9.853, 0.628, 8.131], [2.889, 5.972, 6.192], [6.051, 10.086, 6.01], [0.931, 6.018, 10.935], [10.39, 3.447, 10.192], [4.785, 4.361, 5.287], [4.813, 9.435, 13.653], [1.507, 5.238, 9.634], [3.838, 2.67, 10.26], [10.232, 10.496, 9.573], [9.567, 6.902, 5.643], [9.849, 6.108, 11.299], [7.9, 9.434, 11.1], [8.268, 6.496, 11.145], [9.976, 4.324, 5.611], [4.895, 9.647, 8.331], [7.15, 6.618, 8.244], [6.222, 2.207, 5.45], [7.193, 9.233, 14.936], [1.337, 7.536, 10.547], [7.487, 4.775, 5.178], [0.604, 3.731, 7.735], [3.409, 4.463, 6.17], [5.507, 8.925, 7.013], [6.265, 3.812, 5.736], [7.753, 3.992, 12.732], [2.059, 9.575, 14.05], [0.049, 7.833, 8.033], [10.334, 1.02, 10.82], [2.859, 7.511, 6.631], [7.423, 5.231, 11.703], [9.984, 9.557, 6.032], [6.413, 3.31, 13.328], [9.77, 0.587, 6.524], [8.93, 3.655, 20.808], [1.937, 8.906, 20.815], [7.18, 10.319, 21.294], [3.68, 1.26, 22.822], [9.366, 1.946, 17.432], [5.498, 7.966, 15.162], [3.849, 0.531, 17.16], [5.432, 2.407, 22.396], [7.199, 7.575, 18.988], [8.453, 4.614, 16.838], [3.685, 8.951, 22.774], [1.858, 8.929, 18.654], [7.13, 4.828, 19.119], [1.933, 6.184, 21.006], [7.183, 6.51, 22.818], [1.861, 0.042, 17.155], [7.182, 5.069, 21.292], [1.932, 3.656, 20.811], [9.017, 6.974, 17.266], [5.435, 3.653, 20.809], [3.681, 10.319, 21.297], [10.385, 4.701, 19.007], [8.932, 8.904, 20.812], [5.326, 3.606, 18.713], [0.183, 6.51, 22.82], [5.43, 0.932, 21.008], [7.182, 1.261, 22.818], [9.437, 0.199, 14.764], [0.539, 5.972, 17.59], [4.029, 6.531, 15.164], [8.931, 2.407, 22.393], [3.683, 3.702, 22.768], [3.987, 5.022, 19.177], [1.934, 7.655, 22.398], [1.932, 0.934, 21.007], [0.181, 1.262, 22.82], [3.684, 6.508, 22.818], [5.698, 10.258, 17.342], [0.367, 5.724, 15.545], [4.247, 2.449, 17.446], [0.182, 10.32, 21.296], [3.682, 5.069, 21.292], [9.068, 8.595, 18.751], [3.707, 1.068, 15.007], [7.49, 0.845, 17.365], [3.696, 6.225, 17.499], [7.016, 2.344, 18.61], [0.35, 7.506, 18.954], [7.832, 7.926, 11.802], [5.433, 7.656, 22.394], [1.932, 2.406, 22.396], [0.181, 8.952, 22.771], [7.111, 6.161, 17.537], [6.966, 6.511, 15.358], [7.364, 10.091, 19.156], [8.932, 0.931, 21.006], [5.526, 8.815, 18.777], [5.43, 8.904, 20.809], [8.935, 5.979, 15.213], [5.423, 4.864, 17.067], [5.433, 6.181, 21.003], [8.81, 9.621, 16.923], [7.179, 8.952, 22.768], [3.671, 7.734, 18.858], [7.182, 3.703, 22.77], [5.524, 7.514, 17.152], [0.179, 3.703, 22.767], [0.182, 5.071, 21.293], [8.933, 7.656, 22.397], [8.933, 6.183, 21.006], [2.221, 4.974, 17.247], [8.79, 3.546, 18.564], [3.7, 10.223, 19.066], [9.555, 7.949, 14.745], [6.65, 0.781, 13.638], [1.831, 7.262, 14.621], [6.688, 1.698, 15.756], [4.78, 3.531, 15.152], [2.688, 3.814, 14.188], [0.48, 1.298, 15.878], [1.919, 7.543, 16.986], [8.121, 10.436, 12.297]]}, "structure_after_r2SCAN": {"cell_angstrom": [10.5, 10.5, 28.0], "elements": "O O O O O O Si O Si Si Si O O O O O Si Si Si O O O O O O Si Si Si O O O Si O O O O Si O O O O Si O O O O Si Si O O Si Si O O Si O O O O O Si Si Si Si O O O Si O O O Si O O Hf O O Hf Hf Hf O O O Hf O O O O Hf O O O Hf O O Hf O O O O Hf O Hf O O Hf O O O O O O Hf Hf Hf O Hf Hf O O O Hf Hf O Hf O O O Hf O Hf O O O O O O O O Hf Hf O O Hf O O Pm Pm O Pm O Pm O O", "tags": "0100011001001011101011011001110111101000011011110111000011000001101010102222111211211221221221212221112212222111221111111222111212112121212222111111111111", "positions_angstrom": [[2.609, 7.785, 8.215], [9.04, 5.025, 13.732], [5.663, 5.964, 8.432], [4.306, 8.141, 6.267], [8.296, 1.01, 6.103], [0.654, 10.523, 18.998], [9.248, 9.831, 15.085], [8.242, 5.737, 7.427], [5.286, 4.387, 8.366], [10.259, 2.526, 11.533], [10.488, 8.053, 6.381], [6.395, 3.799, 7.356], [2.434, 2.735, 9.468], [2.153, 3.563, 5.647], [5.058, 3.712, 9.813], [1.202, 9.816, 9.347], [2.288, 3.8, 12.719], [8.825, 5.439, 5.94], [1.308, 8.231, 9.042], [3.838, 4.085, 7.704], [4.589, 1.212, 10.04], [1.81, 5.309, 12.143], [0.274, 1.742, 5.937], [8.801, 2.891, 12.201], [4.402, 9.692, 15.738], [6.728, 1.001, 6.434], [0.624, 3.317, 6.181], [4.1, 10.539, 14.332], [7.898, 6.889, 9.602], [9.165, 9.456, 10.036], [6.477, 1.127, 8.062], [5.658, 0.27, 9.214], [0.938, 2.829, 12.643], [6.604, 9.963, 10.245], [3.456, 3.098, 11.775], [6.797, 8.0, 7.451], [1.188, 3.754, 9.218], [1.538, 8.068, 5.863], [9.853, 0.628, 8.131], [2.889, 5.972, 6.192], [6.051, 10.086, 6.01], [1.031, 6.048, 10.897], [10.474, 3.522, 10.273], [4.785, 4.361, 5.287], [5.352, 9.904, 13.483], [1.548, 5.293, 9.552], [3.871, 2.666, 10.261], [10.268, 10.544, 9.587], [9.567, 6.902, 5.643], [9.944, 6.21, 11.216], [7.934, 9.514, 11.108], [8.368, 6.605, 11.094], [9.976, 4.324, 5.611], [4.895, 9.647, 8.331], [7.15, 6.618, 8.244], [6.222, 2.207, 5.45], [7.623, 9.756, 14.994], [1.438, 7.578, 10.538], [7.487, 4.775, 5.178], [0.604, 3.731, 7.735], [3.409, 4.463, 6.17], [5.507, 8.925, 7.013], [6.265, 3.812, 5.736], [8.002, 4.246, 12.783], [2.59, 10.213, 13.935], [0.049, 7.833, 8.033], [10.406, 1.09, 10.82], [2.859, 7.511, 6.631], [7.562, 5.307, 11.626], [9.984, 9.557, 6.032], [6.65, 3.637, 13.428], [9.77, 0.587, 6.524], [9.472, 4.19, 20.639], [2.479, 9.441, 20.646], [7.722, 10.854, 21.124], [4.222, 1.795, 22.653], [9.895, 2.5, 17.295], [5.987, 8.408, 14.97], [4.371, 1.041, 17.024], [5.974, 2.942, 22.227], [7.724, 8.1, 18.795], [9.102, 5.214, 16.688], [4.228, 9.486, 22.604], [2.371, 9.47, 18.501], [7.673, 5.371, 18.926], [2.476, 6.719, 20.836], [7.725, 7.045, 22.648], [2.392, 0.547, 16.966], [7.724, 5.604, 21.123], [2.475, 4.191, 20.642], [9.513, 7.587, 17.037], [5.977, 4.188, 20.64], [4.224, 10.854, 21.128], [10.927, 5.253, 18.853], [9.474, 9.438, 20.642], [5.878, 4.133, 18.531], [0.726, 7.045, 22.651], [5.973, 1.467, 20.839], [7.725, 1.796, 22.649], [9.737, 0.755, 14.467], [0.997, 6.516, 17.396], [4.448, 7.026, 14.993], [9.473, 2.942, 22.224], [4.226, 4.236, 22.598], [4.534, 5.541, 19.0], [2.476, 8.19, 22.228], [2.475, 1.468, 20.838], [0.724, 1.796, 22.651], [4.226, 7.043, 22.649], [6.206, 10.79, 17.248], [0.886, 6.366, 15.306], [4.728, 2.966, 17.305], [0.724, 10.855, 21.127], [4.225, 5.604, 21.122], [9.598, 9.139, 18.574], [4.495, 1.563, 14.824], [8.027, 1.392, 17.275], [4.206, 6.722, 17.344], [7.565, 2.882, 18.512], [0.849, 8.031, 18.788], [7.913, 7.998, 11.813], [5.975, 8.191, 22.224], [2.474, 2.941, 22.226], [0.724, 9.487, 22.602], [7.643, 6.696, 17.341], [7.48, 7.018, 15.171], [7.933, 10.601, 18.983], [9.474, 1.466, 20.836], [6.036, 9.306, 18.61], [5.973, 9.439, 20.64], [9.447, 6.501, 14.978], [5.934, 5.35, 16.86], [5.975, 6.716, 20.834], [9.526, 10.254, 16.713], [7.722, 9.487, 22.599], [4.189, 8.255, 18.681], [7.724, 4.238, 22.6], [6.026, 8.01, 16.971], [0.722, 4.238, 22.598], [0.724, 5.606, 21.124], [9.475, 8.191, 22.227], [9.475, 6.718, 20.837], [2.695, 5.53, 17.08], [9.34, 4.101, 18.427], [4.203, 10.743, 18.909], [10.003, 8.516, 14.528], [7.096, 1.246, 13.703], [2.359, 7.975, 14.627], [7.196, 2.249, 15.743], [5.041, 3.927, 15.101], [2.882, 3.894, 14.192], [0.813, 1.637, 15.768], [2.399, 8.097, 16.845], [8.169, 10.571, 12.234]]}, "notes_on_the_results": {"known_limit": "Where our DFT code holds a lanthanide's 4f shell in the core, it uses pslibrary's PAW files with an added f projector. That projector was set by agreement with VASP, so a repeat in VASP isn't wholly independent. "}, "run_times": ["melt and quench of 2 cells with the learned potential PET-MAD, 64 runs (154 atoms): 2,827 to 5,290 s each on 4 vCPUs (AMD EPYC).", "r²SCAN relaxation in our DFT code, 128 runs (154 atoms): 116 to 854 s each on 16 vCPUs (AMD EPYC, Intel Xeon).", "HSE06 single point in our DFT code, 4 runs (154 atoms): 492 to 603 s each on 16 vCPUs (AMD EPYC)."]}